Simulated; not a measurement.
{"formula": "V5CrGa2", "space_group": "I4/mmm", "property": "Bader charges", "method": {"name": "r²SCAN, with Bader's analysis of the density", "program": "our DFT code", "known_error": "In our tests on over 100 crystals, our DFT code's and VASP's mean charges of an element differed by 0.01 e in the median, and by about 0.3 e at most, in perchlorates, where our DFT code's match a calculation with all the electrons."}, "notes": ["Sites are numbered by element in the order of the structure's list, and are given only where an element's atoms differ by 0.05 e or more.", "A Bader charge is not an oxidation state: in a salt it's usually smaller, and in an alloy it also counts how the atoms share the space.", "Our own script averages the atoms' charges, and gives any maximum of the density on a bond between two like atoms of a non-metal or metalloid to those atoms.", "Electrons between the atoms, as in an electride, count as an atom's unless the density has a maximum there.", "The remaining notes are on the crystal's structure and ground state.", "r²SCAN puts the magnetic metals Cr, Fe and Co too low in energy beside many of their compounds, so one that has been made can seem unstable, most of all where that element is among its competing phases.", "r²SCAN can give a metal moments that are too large, or that the real one lacks, and can choose the wrong order."], "caution": "The crystal's structure or ground state is in some doubt; see the notes after the results.", "structure": {"cell": {"a": 4.316, "c": 11.466}, "sites": [["V", "2a", 0, 0, 0], ["V", "8g", 0, 0.5, 0.1163], ["Cr", "2b", 0, 0, 0.5], ["Ga", "4e", 0, 0, 0.2502]], "relaxed_in": "r²SCAN", "starting_structure": "a calculated one from the Alexandria database"}, "values": {"mean_charges_e": {"V": 0.41, "Cr": -0.4, "Ga": -0.84}, "charges_of_unlike_sites_e": {"V1": 0.25, "V2": 0.46}, "mean_basin_volumes_Å3": {"V": 11.9, "Cr": 13.7, "Ga": 16.8}}, "ground_state": {"method": "r²SCAN", "program": "our DFT code", "energy_above_hull_meV_per_atom": 74, "magnetic_order": "antiferromagnetic"}, "notes_on_the_results": {"notes": ["The remaining notes are on the crystal's structure and ground state.", "Another structure of this formula, one from OQMD in space group P-4m2, lies 31 meV per atom below the crystal."]}, "run_times": {"this_property": ["Our DFT code, r²SCAN single point with Bader charges (8 atoms, 864 k-points, spin-polarised): 3.8 min on 4 vCPUs (Intel Xeon)."]}}